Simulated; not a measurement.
{"formula": "TiTa(PO4)3", "space_group": "R3c", "property": "refractive index and optical absorption", "method": {"name": "r²SCAN by independent particles, moved to HSE06's gap, without excitons, local fields, phonons or spin–orbit coupling", "program": "dft", "known_error": "In our tests on 54 crystals with direct gaps over 1.2 eV, it missed the refractive index measured below the gap by 3% on average, while Abbe numbers were about a quarter too high, and absorption near the edge was often only half the measured."}, "notes": ["The onsets share the error of HSE06's gap. In our tests on 35 oxides of early transition metals to which it gave over 4 eV, HSE06's gap was always wider than the measured one, mostly an edge of absorption, by 1.0 eV on average.", "The remaining notes are on the crystal's structure and ground state.", "In a wide-gap oxide of Ti, V, Nb, Ta, Mo or W, the gap in r²SCAN is typically 0 to 15% below the measured edge of absorption, by our tests."], "structure": {"cell": {"a": 8.615, "c": 22.071}, "sites": [["Ti", "6a", 0, 0, 0.002], ["Ta", "6a", 0, 0, 0.2195], ["P", "18b", 0.0071, 0.2853, 0.1095], ["O", "18b", 0.0341, 0.1984, 0.054], ["O", "18b", 0.0286, 0.2011, 0.7679], ["O", "18b", 0.1656, 0.4698, 0.8327], ["O", "18b", 0.1692, 0.4693, 0.1195]], "relaxed_in": "r²SCAN", "starting_structure": "a calculated one from the Materials Project"}, "values": {"refractive_index_at_long_wavelengths": 1.76, "electronic_permittivity": 3.1, "refractive_index_at_589_nm": 1.8, "refractive_index_at_589_nm_by_polarisation": {"across c": 1.81, "along c": 1.79}, "birefringence_at_long_wavelengths": 0.013, "birefringence_at_589_nm": 0.015, "abbe_number": 27, "onset_of_direct_absorption_at_1_per_μm_eV": 4.84, "onset_above_band_gap_eV": 0.1, "onset_of_direct_absorption_at_10_per_μm_eV": 5.03, "direct_absorption_at_589_nm_per_μm": 0, "efficiency_of_an_ideal_solar_cell_0.5_μm_thick_by_direct_absorption_percent": 0.0}, "ground_state": {"method": "r²SCAN", "program": "dft", "energy_above_hull_meV_per_atom": 0, "magnetic_order": "none"}, "notes_on_the_results": {"notes": ["Every transition is moved up by 1.29 eV, which makes the least direct gap 4.76 eV, as in HSE06. That is also its band gap, to within 0.02 eV.", "The transition across r²SCAN's least direct gap, at Γ, is weak: its Kane energy 2|p|²/m is 0.03 eV, as a mean over polarisations (0.05 across c and 0.00 along c). That is summed over the 3 transitions within about 0.03 eV of the lowest. The first transition at that point whose mean Kane energy is 1 eV or more lies 0.42 eV higher.", "Up to 12 eV, the mean ε₂, smoothed by 0.1 eV, has peaks of 3.1 at 5.5 eV, 3.8 at 6.7 eV and 1.6 at 8.4 eV."]}, "run_times": {"this_property": ["HSE06 single point with band energies (34 atoms, 16 k-points, bands at 3 k-points): 91 s on 16 vCPUs (AMD EPYC).", "r²SCAN single point with independent-particle optics, 2 runs (34 atoms, 50 k-points): 56 s (1 k-point for the optics, 73 empty bands) and 18 min (122 empty bands, k·p interpolation between the k-points) on 4 vCPUs (AMD EPYC).", "Together these used 99 vCPU-minutes."]}}